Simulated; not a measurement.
{"material": "I4/mcm Cr₅B₃(101) on Cmcm NbB(010)", "family": "joints between two conductors", "design": {"substrate": "NbB", "film": "Cr5B3", "fit": 1}, "method": "One abrupt interface between two stoichiometric slabs in vacuum, at 0 K, with the film strained to the substrate. Indices are on the axes of each space group's standard setting. Each crystal was relaxed beforehand in r²SCAN+rVV10 in VASP. The learned potential PET-MAD ranked its faces and endings, and with D3 chose the arrangement, and but for magnetic metals and some other magnets set the film's thinning and inner displacements and each slab's far face, which DFT holds as they are. r²SCAN+rVV10 in our DFT code (PAW, 480 eV, dipole correction) relaxed up to 6 Å on each side of the interface, and the same atoms of each slab alone, for up to three pairs of endings. The values are those of the pair with the highest work of separation less the cost of its two cuts, which is the potential's less what the bare slabs gain in DFT.", "check_against_measurements": {"summary": "The works were compared with published values for 30 pairs. The 6 pairs of solid elements, whose values rest on estimated surface energies, were 0.27 J/m² off (root mean square), but the 24 of a metal on a carbide, nitride or boride, mostly measured as liquid drops and then raised by 28% (the median by which the solid metals' calculated surface energies exceed their liquids' measured surface tensions), were 1.3 J/m² too high on average, and their differences hardly beat predicting none (1.15 against 1.26 J/m²). The work functions of 41 faces, nearly all of elements, were 0.31 eV off, and 0.11 eV too low on average. Works between other compounds, and the distance, are unchecked. About a fifth of the library was added after this comparison: most of its magnets, ordered alloys and semimetals, every crystal of over 24 atoms, and those with Pr, Nd or a noble gas.", "properties": {"work of separation": {"bar": "missed, with an error in a change of 1.18 J/m², against a bar of 0.45 and 1.44 for predicting no change", "least_change_taken_as_resolved": "1.45 J/m²"}, "contact potential": {"bar": "missed, with an error in a change of 0.41 eV, against a bar of 0.30 and 0.82 for predicting no change", "least_change_taken_as_resolved": "0.45 eV"}}}, "warnings": ["Nothing tests how far the two crystals would react in time, or whether this interface could be grown. Other faces, endings or oxygen contents can give very different values."], "substrate": {"formula": "NbB", "space_group": "Cmcm", "lattice_lengths_A": [3.292, 8.725, 3.164], "face": "(010)", "cells_in_the_ending": 1, "outer_planes_before_relaxing": "Nb, B at 0.8 Å, B at 1.8 Å, Nb at 2.5 Å", "on_the_relaxed_bare_face": "each element's outermost atom lies at a depth of 0.0 Å for Nb and 0.8 Å for B", "bare_work_function_eV": 4.12}, "film": {"formula": "Cr5B3", "space_group": "I4/mcm", "lattice_lengths_A": [5.404, 5.404, 9.836], "face": "(101)", "cells_in_the_ending": 1, "outer_planes_before_relaxing": "B, Cr₃ at 0.6 Å, B at 1.1 Å, Cr at 1.4 Å", "on_the_relaxed_bare_face": "each element's outermost atom lies at a depth of 0.0 Å for B and 0.6 Å for Cr", "note": "The lattice lengths are the unstrained crystal's, and the bare levels the strained film's.", "bare_work_function_eV": 4.85}, "fit": "3 cells of Cr₅B₃(101) on 9 of NbB(010), with [13-1] along [100], in 93.8 Å² and 228 atoms; the film is strained by +3.2% and −0.1% in the plane and −0.5% along its normal", "values": {"work_of_separation_J_per_m2": 5.26, "shortest_distance_across_A": 1.83, "contact_potential_eV": 0.74}, "standard_errors": {"work_of_separation_J_per_m2": 0.02, "contact_potential_eV": 0.01, "shortest_distance_across_A": 0.03}, "definitions": {"work_of_separation_J_per_m2": "The energy to part the interface into two relaxed slabs, with the film still strained.", "shortest_distance_across_A": "The shortest distance between an atom of the substrate and one of the film.", "contact_potential_eV": "The film's work function less the substrate's, on the bare faces that join.", "standard_errors": "Rough allowances for tied endings, a field in a slab, charge in r²SCAN's bands or a semimetal's gap on the k-mesh. They aren't statistical, and leave out the method's own error."}, "search": ["the learned potential PET-MAD, with D3's dispersion, relaxed 30 placings of 3 pairs of endings, and has a work of separation of 5.35 J/m² for this one", "NbB ends, before relaxing and in one cell of its face, in Nb, B at 0.8 Å, B at 1.8 Å, Nb at 2.5 Å", "Cr₅B₃ ends, before relaxing and in one cell of its face, in B, Cr₃ at 0.6 Å, B at 1.1 Å, Cr at 1.4 Å"], "other_endings": ["in the same DFT with Cr₅B₃ ending in B, Cr at 0.3 Å, B at 0.6 Å, Cr₃ at 1.2 Å, which ranks 0.03 J/m² behind: contact potential +0.75 eV and work of separation 5.21 J/m², with a bare work function of 4.87 eV for Cr₅B₃ and B–B nearest across (its joined cell's furthest atom, of B, moved 0.52 Å)", "in the same DFT with Cr₅B₃ ending in Cr, B at 0.3 Å, Cr₃ at 0.9 Å, B at 1.4 Å, which ranks 0.19 J/m² behind: contact potential +0.41 eV and work of separation 5.04 J/m², with a bare work function of 4.52 eV for Cr₅B₃ and B–Nb nearest across (its joined cell's furthest atom, of Cr, moved 1.08 Å)", "another pair of endings ties with the first, in this ranking or in the potential's alone, so its values could have come first"], "bonding": "shortest distance across 1.83 Å (B–B, the film's atom first); contacts within 1.17 times their covalent radii and 0.7 Å of both atoms' shortest: B–B 2.1 per nm² at 1.83–1.89 Å, B–Nb 14.9 per nm² at 2.11–2.87 Å, Cr–Nb 22.4 per nm² at 2.42–3.07 Å, Cr–B 2.1 per nm² at 2.50–2.59 Å", "structure": {"cell_A": [[0.0, 9.877, 0.0], [-9.493, -3.292, 0.0], [0.0, 0.0, 38.4]], "symbols": "Nb B B Nb Nb B B Nb Nb B B Nb Nb B B Nb Nb B B Nb Nb B B Nb Nb B B Nb Nb B B Nb Nb B B Nb Nb B B Nb Nb B B Nb Nb B B Nb Nb B B Nb Nb B B Nb Nb B B Nb Nb B B Nb Nb B B Nb Nb B B Nb Nb B B Nb Nb B B Nb Nb B B Nb Nb B B Nb Nb B B Nb Nb B B Nb Nb B B Nb Nb B B Nb Nb B B Nb Cr B Cr B Cr Cr Cr B Cr B Cr B Cr Cr Cr B Cr B Cr B Cr Cr Cr B Cr B Cr B Cr Cr Cr B Cr B Cr B Cr Cr Cr B Cr B Cr B Cr Cr Cr B Cr B Cr B Cr Cr Cr B Cr B Cr B Cr Cr Cr B Cr B Cr B Cr Cr Cr B Cr B Cr B Cr Cr Cr B Cr B Cr B Cr Cr Cr B Cr B Cr B Cr Cr Cr B Cr B Cr B Cr Cr Cr B Cr B Cr B Cr Cr Cr B Cr B Cr B Cr Cr Cr B", "substrate_atoms": 108, "positions_from_the_learned_potential_A": [[-5.54, -0.0, 7.33], [-3.96, 1.64, 8.07], [-5.54, 1.64, 9.05], [-3.95, -0.0, 9.81], [-5.54, 1.65, 11.63], [-3.96, 3.29, 12.39], [-5.54, 0.0, 13.41], [-3.96, 1.65, 14.15], [-5.55, 0.01, 15.96], [-3.96, 1.63, 16.67], [-5.54, 1.66, 17.71], [-3.86, 3.22, 18.44], [-5.54, 3.29, 7.33], [-3.96, 4.93, 8.07], [-5.54, 4.94, 9.05], [-3.95, 3.29, 9.81], [-5.54, 4.94, 11.63], [-3.96, 6.58, 12.39], [-5.54, 3.29, 13.41], [-3.95, 4.94, 14.16], [-5.55, 3.3, 16.01], [-3.95, 4.95, 16.79], [-5.52, 4.89, 17.79], [-3.96, 6.58, 18.8], [-5.54, 6.58, 7.33], [-3.96, 8.23, 8.07], [-5.54, -1.65, 9.05], [-3.95, 6.58, 9.81], [-5.54, -1.65, 11.63], [-3.96, -0.0, 12.39], [-5.54, 6.58, 13.41], [-3.95, 8.23, 14.16], [-5.51, 6.54, 15.99], [-3.96, 8.19, 16.76], [-5.55, -1.68, 17.59], [-4.07, -0.04, 18.49], [-2.38, -0.0, 7.33], [-0.79, 1.64, 8.07], [-2.37, 1.64, 9.05], [-0.79, -0.0, 9.81], [-2.37, 1.65, 11.63], [-0.79, 3.29, 12.39], [-2.37, 0.0, 13.41], [-0.79, 1.65, 14.15], [-2.39, -0.02, 15.97], [-0.8, 1.66, 16.68], [-2.38, 1.65, 17.58], [-0.75, 3.29, 18.56], [-2.38, 3.29, 7.33], [-0.79, 4.93, 8.07], [-2.37, 4.94, 9.05], [-0.79, 3.29, 9.81], [-2.37, 4.94, 11.63], [-0.79, 6.58, 12.39], [-2.37, 3.29, 13.41], [-0.79, 4.95, 14.17], [-2.36, 3.32, 15.96], [-0.78, 4.94, 16.78], [-2.38, 4.94, 17.76], [-0.73, 6.65, 18.5], [-2.38, 6.58, 7.33], [-0.79, 8.23, 8.07], [-2.37, 8.23, 9.05], [-0.79, 6.58, 9.81], [-2.37, 8.23, 11.63], [-0.79, -0.0, 12.39], [-2.37, 6.58, 13.41], [-0.79, 8.23, 14.17], [-2.38, 6.59, 16.03], [-0.8, 8.29, 16.78], [-2.4, 8.27, 17.78], [-0.91, 0.15, 18.58], [-8.7, 6.58, 7.33], [-7.12, -1.65, 8.07], [-8.7, -1.65, 9.05], [-7.12, 6.58, 9.81], [-8.7, -1.65, 11.63], [-7.12, -0.0, 12.39], [-8.7, 6.58, 13.41], [-7.12, -1.65, 14.15], [-8.71, 6.58, 15.98], [-7.11, -1.67, 16.64], [-8.74, -1.68, 17.67], [-7.16, -0.1, 18.43], [-8.7, -0.0, 7.33], [-7.12, 1.64, 8.07], [-8.7, 1.64, 9.05], [-7.12, -0.0, 9.81], [-8.7, 1.65, 11.63], [-7.12, 3.29, 12.39], [-8.7, 0.0, 13.41], [-7.12, 1.65, 14.16], [-8.7, 0.01, 15.98], [-7.12, 1.66, 16.78], [-8.68, 1.65, 17.7], [-7.09, 3.26, 18.71], [-8.7, 3.29, 7.33], [-7.12, 4.93, 8.07], [-8.7, 4.94, 9.05], [-7.12, 3.29, 9.81], [-8.7, 4.94, 11.63], [-7.12, 6.58, 12.39], [-8.7, 3.29, 13.41], [-7.12, 4.94, 14.17], [-8.69, 3.31, 16.02], [-7.11, 4.91, 16.82], [-8.71, 5.02, 17.79], [-7.12, 6.64, 18.45], [-1.51, 9.12, 31.07], [-3.45, 8.39, 30.74], [-6.81, 6.11, 30.47], [-2.64, 5.26, 30.37], [-5.45, -1.18, 29.86], [-1.73, 7.19, 29.91], [-4.16, 6.68, 29.64], [-0.69, 8.97, 29.21], [-2.92, -0.66, 28.84], [-6.18, 7.02, 28.61], [-8.34, 6.31, 28.27], [-2.85, 7.2, 27.99], [-0.77, 7.64, 27.55], [-4.31, 5.7, 27.41], [-4.71, 8.15, 27.3], [-2.62, 8.58, 26.85], [-6.66, 6.19, 26.56], [-5.66, 0.03, 26.25], [-2.59, 6.65, 25.92], [-4.78, 6.79, 25.63], [-1.34, 9.08, 25.19], [-3.82, -1.23, 25.07], [-6.31, -1.68, 24.96], [-6.04, 6.11, 24.51], [-8.23, 6.24, 24.22], [-1.98, 7.38, 23.94], [-4.18, 6.71, 23.57], [-5.01, -1.2, 23.25], [-2.92, -0.76, 22.82], [-6.54, 7.24, 22.71], [-0.57, 8.54, 22.57], [-7.98, 5.68, 22.18], [-2.49, 6.57, 22.01], [-4.54, 5.94, 21.48], [-4.8, 8.21, 21.15], [-7.03, -1.63, 20.59], [-6.54, 6.12, 20.72], [-8.96, 5.54, 20.2], [-2.26, 8.51, 20.29], [-2.02, 6.5, 20.15], [-7.84, 0.34, 31.07], [-0.29, 2.9, 30.74], [-3.64, 0.62, 30.47], [-8.97, 6.36, 30.37], [-2.28, 3.21, 29.86], [-8.06, -1.59, 29.91], [-0.99, 1.19, 29.64], [-7.02, 0.19, 29.21], [-9.25, 0.43, 28.84], [-3.01, 1.54, 28.61], [-5.17, 0.83, 28.27], [-9.17, -1.58, 27.99], [-7.1, -1.14, 27.55], [-1.14, 0.21, 27.41], [-1.55, 2.66, 27.3], [-8.95, -0.2, 26.85], [-3.49, 0.71, 26.56], [-2.5, 4.42, 26.25], [-8.92, -2.13, 25.92], [-1.62, 1.3, 25.63], [-7.67, 0.31, 25.19], [-0.66, 3.15, 25.07], [-3.14, 2.72, 24.95], [-2.86, 0.61, 24.51], [-5.05, 0.76, 24.23], [-8.32, -1.44, 23.87], [-1.0, 1.19, 23.54], [-1.85, 3.19, 23.25], [-9.26, 0.34, 22.9], [-3.36, 1.76, 22.75], [-6.87, -0.26, 22.66], [-4.78, 0.21, 22.2], [-8.81, -2.27, 21.79], [-1.45, 0.37, 21.42], [-1.58, 2.62, 21.19], [-3.76, 2.87, 20.84], [-3.47, 0.81, 20.68], [-6.11, 0.34, 20.59], [-8.5, -0.1, 20.69], [-8.64, -1.78, 19.49], [-4.68, 4.73, 31.07], [-6.61, 4.0, 30.74], [-0.48, 5.01, 30.47], [-5.8, 0.88, 30.37], [-8.61, 4.31, 29.86], [-4.9, 2.8, 29.91], [-7.32, 2.29, 29.64], [-3.85, 4.58, 29.21], [-6.09, 4.82, 28.84], [-9.34, 2.63, 28.61], [-2.01, 5.22, 28.27], [-6.01, 2.81, 27.99], [-3.94, 3.25, 27.55], [-7.47, 1.31, 27.41], [-7.88, 3.76, 27.3], [-5.78, 4.19, 26.85], [-0.33, 5.1, 26.56], [-8.83, 5.52, 26.25], [-5.75, 2.26, 25.92], [-7.95, 2.4, 25.63], [-4.5, 4.7, 25.19], [-6.99, 4.25, 25.07], [-9.47, 3.82, 24.97], [-9.19, 1.72, 24.53], [-1.88, 5.14, 24.23], [-5.13, 2.98, 23.88], [-7.31, 2.34, 23.61], [-8.19, 4.31, 23.29], [-6.07, 4.75, 22.86], [-0.16, 6.1, 22.76], [-3.69, 4.18, 22.58], [-1.63, 4.57, 22.17], [-5.63, 2.26, 21.83], [-7.76, 1.6, 21.63], [-7.93, 3.77, 21.28], [-0.62, 7.2, 20.89], [-0.24, 5.08, 20.67], [-2.68, 4.63, 20.23], [-5.3, 4.27, 20.38], [-5.19, 1.89, 19.63]], "relaxed_positions_A": [[-5.54, -0.0, 7.33], [-3.96, 1.64, 8.07], [-5.54, 1.64, 9.05], [-3.95, -0.0, 9.81], [-5.54, 1.65, 11.63], [-3.96, 3.29, 12.39], [-5.54, 0.0, 13.41], [-3.96, 1.65, 14.15], [-5.55, -0.01, 15.97], [-3.96, 1.63, 16.69], [-5.52, 1.64, 17.72], [-3.86, 3.22, 18.49], [-5.54, 3.29, 7.33], [-3.96, 4.93, 8.07], [-5.54, 4.94, 9.05], [-3.95, 3.29, 9.81], [-5.54, 4.94, 11.63], [-3.96, 6.58, 12.39], [-5.54, 3.29, 13.41], [-3.95, 4.94, 14.17], [-5.55, 3.3, 16.03], [-3.95, 4.95, 16.84], [-5.52, 4.89, 17.85], [-3.95, 6.57, 18.79], [-5.54, 6.58, 7.33], [-3.96, 8.23, 8.07], [-5.54, -1.65, 9.05], [-3.95, 6.58, 9.81], [-5.54, -1.65, 11.63], [-3.96, 0.0, 12.39], [-5.54, 6.58, 13.41], [-3.96, 8.22, 14.16], [-5.53, 6.54, 16.02], [-3.96, 8.18, 16.78], [-5.55, -1.68, 17.65], [-4.04, -0.04, 18.52], [-2.38, -0.0, 7.33], [-0.79, 1.64, 8.07], [-2.37, 1.64, 9.05], [-0.79, -0.0, 9.81], [-2.37, 1.65, 11.63], [-0.79, 3.29, 12.39], [-2.37, 0.0, 13.41], [-0.79, 1.65, 14.15], [-2.39, -0.02, 15.98], [-0.81, 1.67, 16.69], [-2.39, 1.65, 17.61], [-0.76, 3.29, 18.58], [-2.38, 3.29, 7.33], [-0.79, 4.93, 8.07], [-2.37, 4.94, 9.05], [-0.79, 3.29, 9.81], [-2.37, 4.94, 11.63], [-0.79, 6.58, 12.39], [-2.37, 3.29, 13.41], [-0.79, 4.95, 14.17], [-2.37, 3.32, 15.98], [-0.78, 4.94, 16.79], [-2.37, 4.94, 17.78], [-0.74, 6.64, 18.52], [-2.38, 6.58, 7.33], [-0.79, 8.23, 8.07], [-2.37, 8.23, 9.05], [-0.79, 6.58, 9.81], [-2.37, 8.23, 11.63], [-0.79, 0.0, 12.39], [-2.37, 6.58, 13.41], [-0.79, 8.22, 14.17], [-2.38, 6.59, 16.04], [-0.8, 8.28, 16.79], [-2.4, 8.25, 17.78], [-0.91, 0.12, 18.55], [-8.7, 6.58, 7.33], [-7.12, -1.65, 8.07], [-8.7, -1.65, 9.05], [-7.12, 6.58, 9.81], [-8.7, -1.65, 11.63], [-7.12, 0.0, 12.39], [-8.7, 6.58, 13.41], [-7.12, -1.65, 14.15], [-8.71, 6.58, 16.0], [-7.11, -1.67, 16.67], [-8.75, -1.66, 17.69], [-7.13, -0.11, 18.48], [-8.7, -0.0, 7.33], [-7.12, 1.64, 8.07], [-8.7, 1.64, 9.05], [-7.12, -0.0, 9.81], [-8.7, 1.65, 11.63], [-7.12, 3.29, 12.39], [-8.7, 0.0, 13.41], [-7.12, 1.65, 14.16], [-8.7, 0.01, 15.99], [-7.12, 1.65, 16.8], [-8.69, 1.64, 17.74], [-7.08, 3.22, 18.74], [-8.7, 3.29, 7.33], [-7.12, 4.93, 8.07], [-8.7, 4.94, 9.05], [-7.12, 3.29, 9.81], [-8.7, 4.94, 11.63], [-7.12, 6.58, 12.39], [-8.7, 3.29, 13.41], [-7.12, 4.94, 14.17], [-8.69, 3.3, 16.04], [-7.11, 4.91, 16.87], [-8.71, 5.0, 17.79], [-7.14, 6.65, 18.52], [-1.47, 9.15, 31.14], [-3.4, 8.42, 30.82], [-6.76, 6.14, 30.55], [-2.59, 5.29, 30.45], [-5.4, -1.15, 29.94], [-1.69, 7.22, 29.99], [-4.11, 6.71, 29.71], [-0.64, 8.99, 29.29], [-2.88, -0.64, 28.91], [-6.13, 7.05, 28.69], [-8.29, 6.34, 28.35], [-2.8, 7.23, 28.07], [-0.72, 7.67, 27.63], [-4.26, 5.72, 27.48], [-4.67, 8.18, 27.38], [-2.57, 8.61, 26.93], [-6.61, 6.22, 26.64], [-5.62, 0.06, 26.33], [-2.54, 6.67, 26.0], [-4.73, 6.81, 25.71], [-1.29, 9.11, 25.26], [-3.78, -1.21, 25.15], [-6.27, -1.65, 25.04], [-5.99, 6.15, 24.58], [-8.17, 6.26, 24.3], [-1.94, 7.42, 24.01], [-4.15, 6.74, 23.63], [-4.98, -1.17, 23.32], [-2.89, -0.73, 22.89], [-6.51, 7.28, 22.78], [-0.53, 8.58, 22.64], [-7.94, 5.7, 22.25], [-2.44, 6.59, 22.07], [-4.51, 5.96, 21.54], [-4.78, 8.22, 21.22], [-6.97, -1.62, 20.63], [-6.49, 6.14, 20.8], [-9.04, 5.76, 20.38], [-2.22, 8.57, 20.34], [-2.02, 6.55, 20.2], [-7.8, 0.37, 31.14], [-0.24, 2.93, 30.82], [-3.6, 0.65, 30.55], [-8.92, 6.39, 30.45], [-2.24, 3.24, 29.94], [-8.02, -1.56, 29.99], [-0.95, 1.22, 29.71], [-6.97, 0.21, 29.29], [-9.2, 0.46, 28.91], [-2.97, 1.56, 28.69], [-5.13, 0.85, 28.35], [-9.13, -1.55, 28.07], [-7.05, -1.11, 27.63], [-1.1, 0.24, 27.48], [-1.5, 2.69, 27.38], [-8.9, -0.17, 26.93], [-3.45, 0.73, 26.64], [-2.45, 4.45, 26.33], [-8.87, -2.11, 26.0], [-1.57, 1.33, 25.71], [-7.62, 0.33, 25.26], [-0.61, 3.18, 25.15], [-3.1, 2.74, 25.02], [-2.82, 0.64, 24.58], [-5.0, 0.78, 24.29], [-8.3, -1.41, 23.96], [-0.98, 1.23, 23.61], [-1.81, 3.21, 23.32], [-9.21, 0.38, 22.98], [-3.34, 1.79, 22.81], [-6.85, -0.22, 22.76], [-4.76, 0.23, 22.25], [-8.78, -2.22, 21.85], [-1.45, 0.42, 21.5], [-1.52, 2.67, 21.27], [-3.7, 2.91, 20.9], [-3.48, 0.83, 20.74], [-6.15, 0.41, 20.67], [-8.51, -0.1, 20.77], [-8.73, -1.76, 19.52], [-4.63, 4.76, 31.14], [-6.57, 4.03, 30.82], [-0.43, 5.04, 30.55], [-5.76, 0.9, 30.45], [-8.57, 4.34, 29.94], [-4.85, 2.83, 29.99], [-7.28, 2.32, 29.71], [-3.8, 4.6, 29.29], [-6.04, 4.85, 28.91], [-9.29, 2.66, 28.69], [-1.96, 5.24, 28.35], [-5.96, 2.84, 28.07], [-3.89, 3.28, 27.63], [-7.43, 1.33, 27.48], [-7.83, 3.79, 27.38], [-5.74, 4.22, 26.93], [-0.28, 5.12, 26.64], [-8.78, 5.55, 26.33], [-5.7, 2.28, 26.0], [-7.9, 2.43, 25.71], [-4.46, 4.72, 25.26], [-6.94, 4.28, 25.15], [-9.42, 3.84, 25.03], [-9.15, 1.76, 24.61], [-1.84, 5.15, 24.3], [-5.1, 3.02, 23.95], [-7.27, 2.37, 23.67], [-8.15, 4.33, 23.34], [-6.04, 4.77, 22.94], [-0.14, 6.13, 22.81], [-3.66, 4.21, 22.63], [-1.6, 4.59, 22.22], [-5.61, 2.31, 21.85], [-7.76, 1.64, 21.71], [-7.92, 3.82, 21.33], [-0.58, 7.25, 20.93], [-0.22, 5.13, 20.7], [-2.63, 4.65, 20.26], [-5.3, 4.29, 20.42], [-5.25, 1.83, 19.57]], "largest_force_eV_per_A": 0.034}, "run_times": ["structure search with the learned potential PET-MAD and D3 (228 atoms): 440 s on 16 vCPUs (AMD EPYC).", "r²SCAN+rVV10 relaxation of a slab in our DFT code, 7 runs (108 to 228 atoms): 90 to 860 s each on 16 vCPUs (AMD EPYC, Intel Xeon).", "r²SCAN+rVV10 single point of a slab in our DFT code, 7 runs (108 to 228 atoms): 44 to 719 s each on 16 vCPUs (AMD EPYC, Intel Xeon)."]}